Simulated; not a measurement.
{"material": "amorphous Ge₃₈Sb₂₉Se₃₃", "nominal_atomic_percent": {"Ge": 38.0, "Sb": 29.0, "Se": 33.0}, "how_its_cells_were_made": "A learned potential (a NEP) cooled 6 melts of about 100 atoms (starting temperature 1200 K) at 0.7 K/ps, under 0.3 GPa, and another, PET-MAD, annealed them. VASP, in r²SCAN+rVV10 without spin, then relaxed each glass's atoms and volume at 0 K. The melts were cooled under a load, which was chosen to bring six trial glasses near their measured densities. So fast a quench leaves more disorder than a real glass has, and the composition may really crystallise or unmix.", "cell": "Number 4 of 6. One cell's values scatter about the glass's.", "atoms_in_the_cell": {"Ge": 39, "Sb": 30, "Se": 34}, "structure": {"method": "A learned potential's quench, last relaxed in r²SCAN+rVV10 by our DFT code.", "cubic_cell_side_angstrom": 14.138, "positions_angstrom": {"Ge": [[9.03, 13.26, 6.28], [3.4, 4.78, 5.99], [2.72, 0.23, 3.9], [7.43, 7.26, 8.87], [0.69, 7.93, 7.73], [13.46, 3.47, 11.18], [1.42, 6.38, 5.91], [12.75, 11.51, 6.45], [6.73, 12.19, 9.5], [0.75, 10.37, 7.22], [3.94, 8.27, 10.5], [11.46, 6.28, 2.7], [0.5, 7.54, 2.35], [5.11, 4.62, 10.03], [6.02, 11.96, 1.79], [4.48, 7.64, 1.3], [7.7, 2.11, 9.16], [12.35, 5.6, 11.65], [11.18, 6.56, 0.23], [3.4, 11.45, 10.03], [12.44, 7.22, 8.16], [2.51, 12.48, 2.29], [9.3, 13.24, 2.03], [10.75, 3.39, 2.36], [5.58, 6.9, 3.4], [11.28, 7.44, 10.36], [4.94, 1.22, 3.32], [4.51, 4.71, 3.77], [2.81, 1.87, 11.79], [2.16, 13.54, 6.21], [6.26, 3.05, 4.36], [5.93, 6.86, 10.77], [3.36, 1.09, 7.82], [11.41, 9.41, 12.12], [6.78, 6.18, 6.81], [10.29, 13.38, 8.38], [10.84, 13.26, 12.61], [0.06, 0.16, 13.76], [5.29, 4.35, 7.54]], "Sb": [[11.15, 2.14, 10.78], [7.14, 2.68, 0.2], [0.66, 2.73, 13.36], [9.01, 5.6, 5.44], [7.3, 9.87, 5.75], [12.68, 14.05, 1.83], [7.51, 6.54, 13.07], [2.03, 8.18, 0.2], [4.45, 1.72, 0.76], [9.91, 3.7, 8.68], [13.23, 5.28, 5.1], [8.78, 9.41, 8.18], [10.49, 7.98, 6.37], [0.36, 10.58, 0.27], [10.85, 12.2, 4.64], [6.16, 1.74, 6.95], [2.22, 12.73, 13.77], [3.97, 10.21, 12.33], [8.21, 6.9, 2.97], [5.13, 8.02, 5.76], [9.1, 5.89, 10.33], [0.82, 11.87, 9.46], [9.6, 9.51, 3.87], [6.85, 10.64, 11.88], [6.46, 12.45, 6.74], [5.92, 12.98, 13.38], [1.33, 7.54, 10.32], [13.68, 2.4, 5.05], [1.12, 3.93, 9.26], [3.06, 4.14, 1.54]], "Se": [[6.23, 2.72, 11.0], [2.01, 7.93, 4.18], [13.86, 5.25, 2.39], [11.37, 1.83, 0.59], [8.48, 13.99, 10.03], [11.69, 11.41, 8.65], [9.65, 8.31, 13.59], [10.59, 4.62, 13.07], [6.56, 13.59, 3.44], [4.4, 9.73, 8.62], [0.3, 9.86, 11.06], [13.88, 13.68, 6.25], [11.24, 12.11, 0.71], [11.94, 0.93, 8.6], [12.51, 8.67, 2.53], [4.21, 10.73, 2.67], [8.01, 3.29, 2.55], [13.35, 6.97, 13.35], [4.68, 13.49, 9.88], [6.35, 8.66, 0.15], [8.66, 1.43, 5.87], [9.92, 11.24, 11.4], [8.2, 10.96, 1.77], [12.68, 4.84, 7.88], [1.09, 1.76, 2.92], [8.13, 0.17, 13.94], [4.7, 5.56, 0.04], [11.25, 1.98, 4.26], [3.01, 4.38, 11.26], [2.17, 2.78, 6.32], [2.58, 11.18, 5.91], [13.21, 13.26, 11.85], [0.48, 11.33, 2.78], [1.5, 1.3, 9.57]]}}, "density": {"method": "The volume that VASP's r²SCAN+rVV10 gave after the learned potential's quench.", "known_error": "It was about 4% under the measured density in 32 chalcogenide glasses and films.", "g_per_cm3": 5.39}, "thermal_conductivity": {"method": "Calculated by the harmonic theory of Allen and Feldman, in r²SCAN+rVV10 without spin, by our plane-wave PAW DFT code. That relaxed the cell's atoms again at its volume, to 0.003 eV/Å, and found its force constants by perturbation theory, at 300 eV and Γ. They were interpolated to 4×4×4 wavevectors. The long-ranged forces of the Born charges are left out in this cell, where the filled and empty levels at that k-point, which may be a defect's, lie within 0.5 eV, and the levels there are smeared by 0.05 eV. A mode's diffusivity sums its couplings to the others by the heat flux, and we gave that sum's delta function a Gaussian's standard deviation of 0.38 meV, which is four spacings of the lower half of the modes. The modes have Bose–Einstein statistics, and the structure is frozen at every temperature. Anharmonicity, the long free paths of sound waves, any electrons' heat and a film's interfaces are left out.", "known_error": "It usually reads low, and it failed its check on changes. For about 35 chalcogenide glasses and films at room temperature, it gave a median of about 0.75 of the measured value, and 0.6 to 1.15 for eight in ten. Most bulk selenides read about 0.7, as did Ge₂Sb₂Te₅, the best-measured film, while one laboratory's films and two Te-rich glasses mostly read high. It followed the changes among bulk Ge–Ga–Se glasses, but among like tellurides it did worse than assuming none. Other temperatures are unchecked, and many such glasses soften or crystallise below 600 K.", "at_300_k_w_per_m_k": 0.18, "along_x_y_and_z_at_300_k_w_per_m_k": [0.201, 0.177, 0.163], "by_temperature_w_per_m_k": {"100 K": 0.163, "150 K": 0.173, "200 K": 0.177, "250 K": 0.179, "300 K": 0.18, "400 K": 0.181, "500 K": 0.182, "600 K": 0.182}}, "run_times": ["r²SCAN+rVV10 relaxation, perturbation theory and Allen–Feldman sums in our DFT code (103 atoms): 958 s on 16 vCPUs (AMD EPYC)."]}